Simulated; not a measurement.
{"material": "amorphous SiO₂/largely crystalline HfO₂ with an oxide layer of 50% Rb and 50% Ta", "family": "dipole layers between amorphous silica and largely crystalline hafnia", "design": {"dopant": "Rb", "codopant": "Ta", "share": 50}, "added_cations_1e14_per_cm2": {"Rb": 3.63, "Ta": 3.63}, "method": "Learned potentials made this structure. NEP89 quenched the two films, and PET-MAD relaxed them, and then, with every mass set to 25 u, melted the middle of the stack at 5000 K, held it at 3200 K for 4.5 ps, cooled it to 1400 K in 9 ps and then to 100 K, and relaxed it. r²SCAN at 500 eV (PAW, Γ point, dipole correction) then relaxed it for up to 12 steps, towards 0.12 eV/Å. Atoms tagged 0 stayed where the potentials put them, and those tagged 2 moved as one body. The undoped stacks' and crystalline oxides' values were calculated beforehand in the DFT code, with the same PAW files. A threshold shift is the vacuum step of a blank, which is the same stack with a layer of HfO₂, less this stack's.", "check_against_measurements": "This method missed its check: for six elements, differences between mean shifts were 0.32 V off, where 0.25 was allowed and predicting no change gives 0.44. That supports a large change's direction, and not its size. The other quantities are unchecked. No measured shift was compared for Rb.", "limits": "There is no silicon channel, gate metal or fixed charge, and the layer was put at the interface by hand. The potentials have no explicit long-range electrostatics. PET-MAD's energies favour large dipoles more than r²SCAN's do, so it probably exaggerates differences between layers. The slab's free faces can set its gap. The melt's height is fixed by an assumed volume for each oxide, which the added thickness mostly repeats.", "note": "This is one small glass. Its step scatters from glass to glass by 0.6 to 1.2 V, depending on the layer, so only the mean of many is a prediction. A state's shares are as the DFT code divides it among the atoms, and another division would give other shares.", "zero_of_the_shifts": "The blank only adds HfO₂ to HfO₂, which should shift nothing, yet its vacuum step lies 0.26 ± 0.05 V from that of the stack with no layer, for an unknown cause. So the zero of these shifts is unsure by about that much, and those from the blank were mostly more negative than the measured ones.", "threshold_shift_of_all_cells_V": {"mean": -1.18, "standard_error": 0.084, "cells": 128, "mean_from_the_stack_with_no_layer": -0.916}, "r2SCAN": {"vacuum_step_hafnia_less_silica_eV": 1.323, "slab_gap_eV": 2.871, "highest_filled_state_shares": {"Si": 0.0, "O": 0.96, "Hf": 0.04, "Ta": 0.0, "Rb": 0.0}, "lowest_empty_state_shares": {"Si": 0.35, "O": 0.58, "Hf": 0.0, "Ta": 0.05, "Rb": 0.01}, "threshold_shift_V": -1.944, "largest_force_left_eV_per_angstrom": 2.482, "dopants": {"Rb": {"effective_coordination_number": 5.95, "oxygen_bond_angstrom": 2.984, "share_of_its_oxygens_on_Si": 0.68, "share_of_its_oxygens_on_Hf": 0.32}, "Ta": {"effective_coordination_number": 5.04, "oxygen_bond_angstrom": 1.963, "share_of_its_oxygens_on_Si": 0.38, "share_of_its_oxygens_on_Hf": 0.67}}, "Si_O_Si_bridges": 43, "oxygens_on_one_Si": 10, "O_O_bonds": 0}, "structure_from_the_learned_potentials": {"cell_angstrom": [10.5, 10.5, 30.0], "elements": "Si O O Si Si O O O O Si O O O Si O Si O Si O O O O Si O Si Si Si Si O O Si O O O Si Si Si Si O O O O Si O O O Si O O O O O O O O Si O O O O O O O O O Si O Si O Si O Si O O O Hf O O Hf O Hf Hf Hf O O Hf Hf O Hf O O O Hf O Hf O O O O O Hf Hf O O Hf O Hf O O O O O O Hf Hf O O Hf O O O O O Hf O Hf O O O Hf O Hf O O O Hf Hf O O Hf O O O O O Ta O Rb O Rb O O O Rb Ta O O O Rb Ta O O Ta O", "tags": "01111010111010101101110001110011001101001000010100111111110111100010000121221121212121122221121111212221221111211112212212112222221221121211212111111111111111111111", "positions_angstrom": [[6.169, 8.598, 8.744], [0.462, 0.159, 11.984], [9.767, 3.17, 10.002], [9.774, 10.068, 11.108], [5.882, 5.282, 14.49], [3.147, 6.063, 6.984], [3.028, 5.387, 11.292], [7.966, 6.501, 6.241], [5.508, 8.132, 10.173], [8.204, 7.968, 12.425], [9.045, 4.092, 12.431], [3.481, 0.656, 8.404], [4.665, 5.113, 15.489], [1.668, 5.991, 7.674], [6.63, 7.721, 12.519], [1.436, 3.488, 6.375], [2.305, 9.545, 13.424], [1.855, 0.423, 12.748], [7.749, 8.847, 8.935], [1.78, 1.537, 13.95], [5.088, 1.368, 10.355], [1.586, 7.481, 11.83], [9.06, 3.06, 6.721], [9.16, 4.525, 7.365], [2.323, 1.757, 8.592], [10.261, 3.943, 11.344], [3.763, 4.616, 12.522], [1.743, 6.252, 10.764], [2.502, 4.258, 5.362], [5.231, 5.897, 5.584], [8.923, 7.932, 9.606], [9.022, 7.544, 13.758], [0.892, 1.212, 9.113], [1.892, 6.64, 9.154], [5.362, 8.558, 11.834], [1.447, 3.114, 13.668], [6.396, 6.218, 6.728], [2.585, 7.984, 13.054], [6.425, 4.864, 7.665], [9.197, 1.808, 7.754], [8.628, 9.518, 12.111], [5.918, 7.503, 7.584], [6.14, 3.351, 7.088], [2.119, 2.193, 7.039], [5.834, 2.175, 8.158], [2.921, 2.775, 9.718], [3.899, 4.96, 6.012], [4.04, 7.78, 12.418], [10.445, 3.09, 5.781], [4.702, 3.563, 6.339], [2.357, 7.211, 14.46], [2.874, 1.005, 11.665], [0.396, 5.351, 10.893], [0.89, 3.088, 12.131], [2.362, 5.564, 16.66], [3.776, 2.1, 10.949], [5.071, 5.398, 13.042], [9.056, 0.745, 10.239], [7.493, 2.953, 6.206], [2.72, 4.114, 13.658], [8.573, 7.178, 11.017], [10.154, 8.921, 10.007], [4.397, 3.255, 11.872], [9.209, 6.753, 8.572], [0.376, 6.528, 6.754], [5.028, 0.92, 8.823], [5.379, 10.045, 12.22], [9.854, 1.72, 9.237], [5.696, 10.062, 8.323], [9.309, 6.097, 7.124], [1.32, 4.409, 7.735], [1.762, 6.953, 15.992], [7.303, 10.052, 22.82], [7.237, 9.353, 18.951], [2.049, 2.316, 24.586], [5.553, 3.688, 23.11], [8.856, 4.874, 15.832], [0.417, 1.785, 19.251], [3.805, 6.271, 24.213], [2.055, 9.233, 20.948], [2.052, 3.686, 23.113], [5.561, 7.921, 19.194], [9.052, 8.938, 23.113], [5.547, 9.183, 20.983], [5.555, 5.126, 24.637], [7.282, 0.108, 20.504], [0.274, 5.501, 20.606], [7.301, 7.526, 22.629], [0.305, 6.273, 24.213], [0.3, 7.525, 22.628], [9.052, 7.568, 24.586], [7.361, 6.873, 19.135], [1.965, 8.069, 19.187], [5.554, 10.376, 24.636], [0.418, 4.138, 16.923], [0.344, 3.662, 14.706], [0.36, 4.317, 18.956], [9.182, 4.002, 21.014], [2.05, 7.566, 24.588], [8.664, 1.87, 14.464], [2.052, 8.937, 23.114], [7.304, 6.273, 24.212], [3.797, 7.525, 22.63], [9.018, 1.179, 20.677], [0.303, 1.024, 24.211], [0.302, 10.051, 22.823], [0.326, 0.194, 20.595], [5.486, 6.479, 20.668], [0.255, 6.921, 18.998], [0.264, 9.477, 19.01], [0.299, 2.274, 22.626], [3.411, 4.368, 19.028], [3.802, 1.772, 19.023], [9.037, 2.779, 19.303], [7.318, 5.492, 20.635], [9.052, 10.376, 24.636], [3.796, 2.274, 22.627], [5.711, 2.823, 19.309], [0.304, 4.802, 22.823], [2.053, 10.375, 24.637], [3.848, 9.371, 18.956], [5.55, 2.318, 24.582], [1.988, 6.545, 20.796], [3.693, 5.51, 20.678], [2.055, 5.125, 24.638], [3.803, 1.024, 24.211], [9.05, 2.318, 24.582], [3.803, 4.801, 22.823], [5.55, 7.567, 24.584], [9.053, 3.688, 23.111], [5.574, 1.186, 20.697], [7.303, 1.024, 24.209], [3.802, 10.05, 22.823], [9.022, 9.203, 20.971], [1.991, 8.153, 17.021], [5.552, 8.938, 23.112], [3.865, 0.108, 20.527], [7.298, 2.277, 22.626], [2.013, 3.931, 20.988], [9.03, 8.023, 19.276], [9.054, 5.126, 24.636], [9.073, 6.527, 20.806], [7.304, 4.803, 22.82], [3.643, 6.8, 18.986], [0.209, 6.456, 15.799], [2.128, 2.744, 19.344], [5.46, 3.994, 20.967], [8.451, 0.292, 16.704], [8.692, 7.925, 16.952], [2.86, 0.299, 16.566], [5.344, 3.842, 17.602], [7.312, 1.611, 18.921], [5.434, 6.822, 17.397], [6.633, 5.149, 10.616], [8.73, 3.62, 14.328], [6.849, 3.97, 14.209], [6.924, 6.438, 14.951], [1.871, 2.881, 17.366], [6.981, 1.448, 12.338], [8.752, 6.796, 15.543], [7.412, 4.113, 19.228], [9.488, 2.866, 17.291], [4.285, 5.37, 17.373], [2.153, 1.217, 20.728]]}, "structure_after_r2SCAN": {"cell_angstrom": [10.5, 10.5, 30.0], "elements": "Si O O Si Si O O O O Si O O O Si O Si O Si O O O O Si O Si Si Si Si O O Si O O O Si Si Si Si O O O O Si O O O Si O O O O O O O O Si O O O O O O O O O Si O Si O Si O Si O O O Hf O O Hf O Hf Hf Hf O O Hf Hf O Hf O O O Hf O Hf O O O O O Hf Hf O O Hf O Hf O O O O O O Hf Hf O O Hf O O O O O Hf O Hf O O O Hf O Hf O O O Hf Hf O O Hf O O O O O Ta O Rb O Rb O O O Rb Ta O O O Rb Ta O O Ta O", "tags": "01111010111010101101110001110011001101001000010100111111110111100010000121221121212121122221121111212221221111211112212212112222221221121211212111111111111111111111", "positions_angstrom": [[6.169, 8.598, 8.744], [0.36, 0.103, 12.048], [9.714, 3.14, 10.014], [9.715, 10.046, 11.082], [5.941, 4.911, 14.439], [3.147, 6.063, 6.984], [3.035, 5.27, 11.288], [7.966, 6.501, 6.241], [5.5, 8.187, 10.163], [8.068, 8.018, 12.35], [9.014, 4.011, 12.504], [3.481, 0.656, 8.404], [4.619, 4.833, 15.318], [1.668, 5.991, 7.674], [6.509, 7.843, 12.573], [1.436, 3.488, 6.375], [2.26, 9.46, 13.346], [1.838, 0.337, 12.63], [7.749, 8.847, 8.935], [1.923, 1.485, 13.777], [5.08, 1.403, 10.344], [1.549, 7.36, 11.81], [9.06, 3.06, 6.721], [9.16, 4.525, 7.365], [2.323, 1.757, 8.592], [10.169, 3.893, 11.41], [3.763, 4.49, 12.518], [1.737, 6.132, 10.744], [2.502, 4.258, 5.362], [5.231, 5.897, 5.584], [8.888, 7.909, 9.61], [8.903, 7.677, 13.651], [0.892, 1.212, 9.113], [1.892, 6.64, 9.154], [5.261, 8.584, 11.791], [1.453, 3.047, 13.568], [6.396, 6.218, 6.728], [2.581, 7.909, 12.942], [6.425, 4.864, 7.665], [9.197, 1.808, 7.754], [8.458, 9.564, 11.976], [5.918, 7.503, 7.584], [6.14, 3.351, 7.088], [2.119, 2.193, 7.039], [5.834, 2.175, 8.158], [2.944, 2.774, 9.705], [3.899, 4.96, 6.012], [3.99, 7.691, 12.241], [10.445, 3.09, 5.781], [4.702, 3.563, 6.339], [2.588, 7.179, 14.377], [2.73, 0.764, 11.35], [0.379, 5.265, 10.865], [0.884, 3.022, 12.049], [2.128, 5.517, 16.376], [3.695, 1.986, 10.934], [5.202, 5.099, 12.94], [9.057, 0.709, 10.185], [7.493, 2.953, 6.206], [2.638, 4.139, 13.631], [8.408, 7.178, 10.974], [10.13, 8.864, 10.042], [4.183, 3.008, 12.04], [9.209, 6.753, 8.572], [0.376, 6.528, 6.754], [5.028, 0.92, 8.823], [5.098, 10.064, 12.2], [9.854, 1.72, 9.237], [5.696, 10.062, 8.323], [9.309, 6.097, 7.124], [1.32, 4.409, 7.735], [1.706, 6.987, 15.733], [7.126, 9.775, 22.541], [7.036, 9.058, 18.726], [1.873, 2.04, 24.306], [5.377, 3.411, 22.831], [9.231, 4.913, 15.773], [0.241, 1.482, 18.955], [3.628, 5.995, 23.934], [1.901, 8.99, 20.686], [1.876, 3.41, 22.833], [5.423, 7.67, 18.955], [8.876, 8.661, 22.834], [5.382, 8.916, 20.732], [5.379, 4.849, 24.357], [7.125, -0.202, 20.263], [0.095, 5.218, 20.32], [7.125, 7.249, 22.349], [0.128, 5.996, 23.934], [0.124, 7.248, 22.349], [8.876, 7.291, 24.307], [7.208, 6.576, 18.826], [1.805, 7.837, 18.952], [5.378, 10.1, 24.356], [0.424, 4.078, 16.784], [0.364, 3.491, 14.657], [0.039, 3.981, 18.652], [9.001, 3.726, 20.75], [1.874, 7.29, 24.309], [8.885, 1.42, 14.103], [1.876, 8.66, 22.835], [7.128, 5.996, 23.933], [3.621, 7.248, 22.35], [8.855, 0.937, 20.482], [0.127, 0.747, 23.931], [0.126, 9.774, 22.543], [0.163, -0.065, 20.347], [5.326, 6.194, 20.395], [0.13, 6.603, 18.629], [0.093, 9.18, 18.797], [0.123, 1.998, 22.347], [3.067, 4.202, 18.739], [3.671, 1.582, 18.783], [8.882, 2.434, 19.128], [7.166, 5.207, 20.349], [8.876, 10.099, 24.357], [3.62, 1.998, 22.348], [5.61, 2.515, 19.089], [0.128, 4.525, 22.544], [1.877, 10.098, 24.358], [3.724, 9.146, 18.736], [5.374, 2.041, 24.302], [1.8, 6.283, 20.531], [3.508, 5.259, 20.408], [1.879, 4.848, 24.358], [3.627, 0.747, 23.932], [8.874, 2.041, 24.303], [3.627, 4.524, 22.543], [5.374, 7.29, 24.305], [8.877, 3.412, 22.831], [5.426, 0.915, 20.456], [7.127, 0.747, 23.93], [3.626, 9.774, 22.544], [8.842, 8.947, 20.694], [1.976, 8.131, 16.818], [5.376, 8.662, 22.832], [3.707, -0.15, 20.308], [7.122, 2.0, 22.346], [1.816, 3.656, 20.693], [8.856, 7.768, 18.987], [8.878, 4.85, 24.357], [8.918, 6.263, 20.496], [7.128, 4.527, 22.541], [3.485, 6.568, 18.75], [0.201, 6.946, 15.262], [1.991, 2.483, 19.085], [5.282, 3.728, 20.669], [10.124, -0.104, 16.063], [8.628, 7.852, 16.788], [3.688, 0.044, 16.188], [5.143, 3.679, 17.499], [7.183, 1.302, 18.646], [5.231, 6.628, 17.127], [6.788, 5.008, 10.598], [8.755, 3.13, 14.631], [6.867, 3.574, 14.443], [6.98, 6.085, 14.762], [1.705, 2.64, 17.129], [6.81, 1.439, 12.413], [8.767, 6.723, 15.361], [7.295, 3.795, 18.953], [9.288, 2.624, 16.719], [4.097, 5.173, 17.138], [1.977, 0.96, 20.453]]}, "run_times": ["melt and quench of 2 cells with the learned potential PET-MAD, 64 runs (164 atoms): 2,657 to 6,683 s each on 4 vCPUs (AMD EPYC, Intel Xeon).", "r²SCAN relaxation, 128 runs (164 atoms): 102 to 1,099 s each on 16 vCPUs (AMD EPYC, Intel Xeon).", "HSE06 single point, 4 runs (164 atoms): 450 to 1,037 s each on 16 vCPUs (AMD EPYC, Intel Xeon)."]}